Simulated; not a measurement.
{"formula": "Ca3AuN", "space_group": "Pnma", "property": "relaxed structure and formation energy", "method": {"name": "r²SCAN", "program": "our DFT code", "known_error": "On compounds other than oxides and halides in our tests, it missed measured formation enthalpies by 0.06 eV per atom and volumes by 1.6% on average. Its competing phases and elements may have used any of our builds. Put on one zero, their energies agreed within 0.13 meV per atom in nine of ten, but about one magnetic run in fifty ended in another state."}, "notes": ["The values with spin–orbit coupling rest on a further run, with no atom moved. All the others leave it out. In our tests on six compounds, our DFT code and VASP differed by 0.01 eV per atom on average in the coupling's effect on the formation energy.", "The hull is built from a list of measured and predicted phases of these elements, in the same method. Most of those were relaxed by a learned potential and then loosely by DFT, which in a few left the potential's cell as it was.", "In our tests the cohesive energies of 22 transition metals missed by 0.4 eV per atom on average, and a compound carries its elements' errors in proportion.", "The states at the Fermi level are averaged over about 0.1 eV.", "A label such as Ca1 counts that element's sites, in the structure's order.", "The formation energy is relative to fcc Ca, fcc Au and N₂ molecules."], "values": {"formation_energy_eV_per_atom": -0.85, "energy_above_hull_meV_per_atom": 30, "cohesive_energy_eV_per_atom": 3.74, "band_gap_eV": 0.0, "states_at_fermi_level_per_eV_per_atom": 0.53, "unenhanced_sommerfeld_coefficient_mJ_per_K2_per_mol_of_atoms": 1.25, "density_g_per_cm3": 4.96, "volume_Å3_per_atom": 22.19, "magnetic_order": "none", "formation_energy_with_spin_orbit_eV_per_atom": -0.864, "band_gap_with_spin_orbit_eV": 0.0, "states_at_fermi_level_with_spin_orbit_per_eV_per_atom": 0.39, "dimensions_of_bonding": 3, "is_polar": false, "nearest_neighbours_Å": {"Ca–N": 2.41, "Ca–Au": 3.19}, "neighbours": {"Ca1": "2 N at 2.41 Å (169° apart), 4 Au at 3.19 to 3.61 Å and 8 Ca at 3.41 Å", "Ca2": "2 N at 2.41 Å (170° apart), 4 Au at 3.20 to 3.65 Å and 8 Ca (2 at 3.40, 4 at 3.41 and 2 at 3.42 Å)", "Au": "12 Ca at 3.19 to 3.65 Å", "N": "6 Ca at 2.41 Å [NCa₆ octahedron]"}, "lowest_mixture_of_other_formulas": [{"formula": "Ca2N", "space_group": "R-3m", "share_of_atoms": 0.6, "formation_energy_eV_per_atom": -0.897, "structure_is_from": "the Materials Project"}, {"formula": "CaAu", "space_group": "P2_1/m", "share_of_atoms": 0.4, "formation_energy_eV_per_atom": -0.853, "structure_is_by_analogy": true}], "energy_above_that_mixture_meV_per_atom": 30}, "measured": ["Measured at an unlisted temperature, in space group Pm-3m: a = 4.822 Å (Angewandte Chemie (German Edition) 105, 738, 1993; COD 1510068). The relaxed volume is 1.1% smaller. The relaxed crystal is less symmetric than the measured one: its atoms are displaced by up to 0.23 Å. The measured crystal has a quarter as many atoms in its primitive cell.", "Measured on Ca3AuN (Pm-3m): volume 22.42 Å³/atom (diffraction)."], "structure": {"cell": {"a": 6.793, "b": 9.611, "c": 6.797}, "sites": [["Ca", "4c", 0.0017, 0.25, 0.033], ["Ca", "8d", 0.235, 0.0168, 0.735], ["Au", "4c", 0.4926, 0.25, 0.9982], ["N", "4a", 0, 0, 0]], "relaxed_in": "r²SCAN", "before_relaxation": {"source": "a calculated one from the Alexandria database", "space_group": "Pnma", "cell": {"a": 6.841, "b": 9.684, "c": 6.856}, "sites": [["Ca", "4c", 0.0014, 0.25, 0.0296], ["Ca", "8d", 0.235, 0.0149, 0.7351], ["Au", "4c", 0.4933, 0.25, 0.9995], ["N", "4a", 0, 0, 0]]}}, "notes_on_the_results": {"notes": ["DFT reaches this structure both by itself and after a learned potential has taken the relaxation's first steps. No distortion of lower symmetry was looked for, except any that an order of spins or orbitals brings, so the crystal may be unstable against one.", "Another structure of this formula, a measured one (COD 1510068) in space group Pm-3m, lies 4 meV per atom above the crystal, which counts as a tie, and has nearly the same volume.", "Weak moments appear on a coarse mesh of k-points, but not on the finest."]}, "run_times": {"relaxation_and_ground_state": ["The learned potential PET-MAD, first guess at the structure, which DFT may not use (20 atoms): 14 s on 4 vCPUs (AMD EPYC).", "Our DFT code, r²SCAN single point, 3 runs (20 atoms): from 38 s (72 k-points, light settings) to 70 s (24 k-points, spin-polarised) on 4 vCPUs (Intel Xeon), summing to 2.9 min.", "Our DFT code, r²SCAN single point, 4 runs (20 atoms, spin-polarised): from 9 s (72 k-points, light settings) to 2.0 min (200 k-points) on 16 vCPUs, summing to 3.8 min.", "Our DFT code, r²SCAN relaxation, 2 runs (20 atoms, spin-polarised): 36 s (36 k-points, 4 steps) and 3.0 min (96 k-points, 5 steps) on 16 vCPUs (Intel Xeon).", "Our DFT code, r²SCAN single point with band energies (20 atoms, 96 k-points, bands at 116 k-points): 38 s on 16 vCPUs (Intel Xeon).", "Our DFT code, r²SCAN single point with density of states (20 atoms, 54 k-points, 432-point k-mesh for the density of states): 31 s on 16 vCPUs (AMD EPYC).", "Our DFT code, r²SCAN+SOC single point with density of states (20 atoms, 54 k-points, 432-point k-mesh for the density of states): 98 s on 16 vCPUs (Intel Xeon).", "Together these used 2.9 vCPU-hours."]}}